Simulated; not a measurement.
{"formula": "Rb2PdBr6", "space_group": "Fm-3m", "property": "surface energy and band edges", "of": {"face": "(1 1 0)", "termination": "2 Br, with Rb2PdBr2 at 1.76 Å beneath it as cut"}, "method": {"name": "r²SCAN+rVV10 on a slab, with HSE06 for the band edges that are marked so", "program": "dft", "known_error": "In our tests on ten faces, ionisation energies were on average 0.4 eV off in HSE06 and 0.8 in r²SCAN, and up to 1.1 and 1.7 too low (MgO), and seven faces' affinities 0.3 and 0.4 eV off on average, and up to 0.9 and 1.2; the surface energy is untested."}, "notes": ["The band edges are the crystal's own, and leave out the face's states in the gap.", "The cut parts a slightly buckled plane of atoms, and a face that ends in the whole plane can have very different values.", "The cut breaks 16.0 Rb–Br (3.65 Å) bonds per nm², for the two new faces together.", "The slab is bare and stoichiometric. A learned potential (PET-OMat) chose its cut and starting positions, from which r²SCAN+rVV10 relaxed it, with its middle held. A reconstruction may have been missed."], "caution": "The crystal's structure or ground state is in some doubt; see the notes after the results.", "structure": {"cell": {"a": 10.308}, "sites": [["Rb", "8c", 0.25, 0.25, 0.25], ["Pd", "4a", 0, 0, 0], ["Br", "24e", 0.241, 0, 0]], "relaxed_in": "r²SCAN+rVV10", "starting_structure": "a calculated one from the Materials Project", "slab": {"atoms": 45, "thickness_A": 18.2, "surface_cell": {"a": 7.29, "b": 10.31, "gamma": 90.0}}}, "values": {"surface_energy_J_per_m2": 0.23, "ionisation_energy_eV": 6.79, "electron_affinity_eV": 6.21, "ionisation_energy_hse06_eV": 7.27, "electron_affinity_hse06_eV": 5.97, "gap_at_face_eV": 0.45, "filled_surface_states_above_valence_top_eV": 0.12, "tensile_surface_stress_averaged_over_directions_N_per_m": 0.0, "outer_atoms_move_out_from_slab_middle_A": {"Br": -0.05}}, "ground_state": {"method": "r²SCAN+rVV10", "program": "dft", "energy_above_hull_meV_per_atom": 0, "magnetic_order": "none"}, "notes_on_the_results": {"notes": ["The remaining notes are on the crystal's structure and ground state.", "In our tests on compounds of Rh, Ir, Pd, Pt or Au with oxygen or a halogen, so narrow a gap in r²SCAN+rVV10 was typically 45 to 65% narrower than HSE06's, which may itself be too wide."]}, "run_times": {"this_property": ["The learned potential PET-OMat, first guess at the structure, which DFT may not use (9 atoms): 11 s on 4 vCPUs (AMD EPYC).", "The learned potential PET-OMat, screening and relaxations of candidate slabs, 3 runs (at most 128 atoms): from 39 s (1 face) to 3.6 min (7 faces) on 16 vCPUs (AMD EPYC), summing to 5.5 min.", "r²SCAN+rVV10 relaxation in a fixed cell, 6 runs (cell with vacuum): from 13 s (36 atoms, 16 k-points, 2 steps) to 83 s (72 atoms, 8 k-points, 4 steps) on 16 vCPUs (AMD EPYC), summing to 3.6 min.", "r²SCAN+rVV10 single point, 7 runs (cell with vacuum): from 11 s (27 atoms, 16 k-points) to 65 s (72 atoms, 8 k-points) on 16 vCPUs (AMD EPYC), summing to 3.4 min.", "r²SCAN+rVV10 single point, 5 runs: from 14 s (9 atoms, 96 k-points) to 34 s (27 atoms, 6 k-points, cell with vacuum) on 4 vCPUs (AMD EPYC), summing to 1.9 min.", "r²SCAN+rVV10 single point with band energies, 3 runs (cell with vacuum): from 20 s (36 atoms, 16 k-points, bands at 7 k-points) to 1.8 min (72 atoms, 8 k-points, bands at 15 k-points) on 16 vCPUs (AMD EPYC), summing to 2.7 min.", "r²SCAN+rVV10 single point with band energies (9 atoms, 4×4×4 k-mesh, bands at 1 k-point): 8 s on 4 vCPUs (AMD EPYC).", "HSE06 single point (9 atoms, 4×4×4 k-mesh): 17 s on 16 vCPUs (Intel Xeon).", "HSE06 single point, 3 runs (cell with vacuum): from 43 s (27 atoms, 9 k-points) to 2.2 min (45 atoms, 3 k-points) on 16 vCPUs (AMD EPYC), summing to 4.0 min.", "Together these used 5.4 vCPU-hours.", "These runs were for 3 cuts of its faces together."]}}